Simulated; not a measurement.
{"formula": "LiMg2InTe4", "space_group": "I-42m", "property": "effective masses", "method": {"name": "r²SCAN+rVV10 without spin–orbit coupling or phonons, as the bare bands' conductivity masses, averaged over each edge's carriers at 300 K", "program": "The DFT code and BoltzTraP2 26.3.1", "known_error": "In our tests against HSE06 with spin–orbit coupling, r²SCAN's mean masses were 8% off for the electrons of 12 semiconductors and 13% off for the holes of nine, which were mostly too light."}, "notes": ["A carrier's mass is the harmonic mean over directions.", "The distance to the next band is the least at one k-point, among the states within 0.1 eV of the edge.", "Spin–orbit coupling on its heavy atoms can change the masses markedly.", "Coordinates of k are in the reciprocal axes of the conventional cell.", "The remaining notes are on the crystal's structure and ground state.", "The gap in r²SCAN+rVV10 is typically 20 to 30% too narrow, by our tests.", "With spin–orbit coupling a gap in r²SCAN+rVV10 is usually too narrow, so it needn't be nearer the real one than the gap without."], "caution": "Some of these results are doubtful; see the notes after them.", "structure": {"cell": {"a": 6.455, "c": 12.707}, "sites": [["Li", "2a", 0, 0, 0], ["Mg", "4d", 0, 0.5, 0.25], ["In", "2b", 0, 0, 0.5], ["Te", "8i", 0.2469, 0.2469, 0.1244]], "relaxed_in": "r²SCAN+rVV10", "starting_structure": "a calculated one, made by putting other elements into a structure from the Materials Project or the Crystallography Open Database and relaxing it with the learned potential PET-OMat"}, "values": {"electron_mass_mₑ": 0.58, "electron_masses_by_direction_mₑ": {"in the ab plane": 0.53, "along c": 0.72}, "electron_density_of_states_mass_mₑ": 0.7, "effective_density_of_conduction_states_at_300_K_per_cm3": 1.5e+19, "conduction_bottom_at": "zone-boundary point k = (0, 0, 1)", "distance_to_the_next_conduction_band_eV": 0.65, "hole_mass_mₑ": 0.85, "hole_masses_by_direction_mₑ": {"in the ab plane": 0.86, "along c": 0.83}, "hole_density_of_states_mass_mₑ": 1.5, "effective_density_of_valence_states_at_300_K_per_cm3": 4.4e+19, "valence_top_at": "Γ", "distance_to_the_next_valence_band_eV": 0.0}, "ground_state": {"method": "r²SCAN+rVV10", "program": "dft", "energy_above_hull_meV_per_atom": 3, "magnetic_order": "none"}, "notes_on_the_results": {"notes": ["HSE06 puts the conduction bottom at Γ, so the electrons' masses may differ from these."]}, "run_times": {"this_property": ["r²SCAN+rVV10 single point with band energies (8 atoms, 32 k-points, bands at 27 k-points): 28 s on 4 vCPUs (Intel Xeon).", "r²SCAN+rVV10 single point with band energies, 5 runs (8 atoms, 32 k-points): from 9 s (bands at 253 k-points) to 25 s (bands at 320 k-points) on 16 vCPUs, summing to 86 s.", "BoltzTraP2, band interpolation and Boltzmann transport (8 atoms, 4 bands, 655 irreducible k-points): 11 s on 4 vCPUs (AMD EPYC).", "Together these used 26 vCPU-minutes."]}}